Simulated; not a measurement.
{"formula": "SrCaBiI", "space_group": "R-3m", "property": "Bader charges", "method": {"name": "r²SCAN+rVV10, with Bader's analysis of the density", "program": "our DFT code", "known_error": "In our tests on over 100 crystals, our DFT code's and VASP's mean charges of an element differed by 0.01 e in the median, and by about 0.3 e at most, in perchlorates, where our DFT code's match a calculation with all the electrons."}, "notes": ["A Bader charge is not an oxidation state: in a salt it's usually smaller, and in an alloy it also counts how the atoms share the space.", "Our own script averages the atoms' charges, and gives any maximum of the density on a bond between two like atoms of a non-metal or metalloid to those atoms.", "The values leave out spin–orbit coupling.", "The remaining notes are on the crystal's structure and ground state.", "Without spin–orbit coupling, the gap in r²SCAN+rVV10 of a compound of Pb, Bi or Po can be far wider than the real one, as it is in PbTe and Bi₂Te₃.", "With spin–orbit coupling a gap in r²SCAN+rVV10 is usually too narrow, so it needn't be nearer the real one than the gap without."], "values": {"mean_charges_e": {"Sr": 1.5, "Ca": 1.37, "Bi": -2.06, "I": -0.81}, "mean_basin_volumes_Å3": {"Sr": 22.1, "Ca": 17.1, "Bi": 64.1, "I": 56.3}}, "structure": {"cell": {"a": 5.126, "c": 42.659}, "sites": [["Sr", "6c", 0, 0, 0.0965], ["Ca", "6c", 0, 0, 0.306], ["Bi", "6c", 0, 0, 0.3837], ["I", "6c", 0, 0, 0.2013]], "relaxed_in": "r²SCAN+rVV10", "starting_structure": "a calculated one from the Alexandria database"}, "ground_state": {"method": "r²SCAN+rVV10", "program": "our DFT code", "energy_above_hull_meV_per_atom": 48, "magnetic_order": "none"}, "run_times": {"this_property": ["Our DFT code, r²SCAN+rVV10 single point with Bader charges (8 atoms, 128 k-points): 28 s on 4 vCPUs (Intel Xeon)."]}}